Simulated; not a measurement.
{"series": "The resistance of the Σ13 (001) twist boundary in cubic conductors", "what_changes": "the conductor, and with it any crystal structure and the boundary's lowest form, such as which element lies on its plane", "about": "These values are gathered from the members' own records, and the series may have further members that aren't given here. A pair of members is compared in the methods that have both. The methods disagree on it if two put it in opposite orders, each by more than any stated margin, and it's otherwise too close to tell if one is within that margin. Signs are counted likewise. A percentage is null where the mean size is within the margin. Agreement between methods doesn't show that they're right.", "quantities": [{"quantity": "the specific resistance at 300 K, in fΩ m²", "methods_and_checks": [{"for": ["Cu (fcc)", "Al (fcc)", "Rh (fcc)"], "about": "Landauer transmission from plane-wave DFT, in r²SCAN, PBEsol and LAK (the meta-GGA of Lebeda, Aschebrock and Kümmel), across one flat, ordered boundary that r²SCAN relaxed from potentials' proposals. The resistance leaves out the perfect crystals' ballistic one. This method missed its lab check. As a share of what measured polycrystals show for each boundary crossed, which is itself uncertain by up to twofold, the median resistance of clean coincidence boundaries was about 90% in Al, 20% in Cu and 20% in Ni. Against less certain measurements it was about 50% in Au and 80% in Mo. Aluminium's coherent twin resisted 9 times as much as in its one measurement, in each of two programs. Earlier studies by this method missed too, as real boundaries in bulk metals resisted more than the calculated ones."}, {"for": ["Ir (fcc)"], "about": "Landauer transmission from plane-wave DFT, in r²SCAN, PBEsol, LAK (the meta-GGA of Lebeda, Aschebrock and Kümmel) and PBEsol+SOC (with spin–orbit coupling), across one flat, ordered boundary that r²SCAN relaxed from potentials' proposals. The resistance leaves out the perfect crystals' ballistic one. This method missed its lab check. As a share of what measured polycrystals show for each boundary crossed, which is itself uncertain by up to twofold, the median resistance of clean coincidence boundaries was about 90% in Al, 20% in Cu and 20% in Ni. Against less certain measurements it was about 50% in Au and 80% in Mo. Aluminium's coherent twin resisted 9 times as much as in its one measurement, in each of two programs. Earlier studies by this method missed too, as real boundaries in bulk metals resisted more than the calculated ones."}], "members": [{"member": "Cu (fcc)", "r²SCAN": 0.112, "PBEsol": 0.114, "LAK": 0.11}, {"member": "Al (fcc)", "r²SCAN": 0.231, "PBEsol": 0.186, "LAK": 0.247}, {"member": "Ir (fcc)", "r²SCAN": 0.62, "PBEsol": 0.61, "LAK": 0.648, "PBEsol+SOC": 0.635}, {"member": "Rh (fcc)", "r²SCAN": 0.394, "PBEsol": 0.41, "LAK": 0.379}], "agreement": {"margin": 0.02, "all methods": {"on_each_member's_sign": {"agree": 4, "disagree": 0}, "on_each_pair's_order": {"agree": 6, "disagree": 0}}, "PBEsol against r²SCAN": {"on_each_member's_sign": {"agree": 4, "disagree": 0}, "on_each_pair's_order": {"agree": 6, "disagree": 0}, "mean_difference": -0.00925, "mean_absolute_difference_as_percent_of_the_mean_size": 5.4, "mean_absolute_difference_in_changes_between_members_as_percent_of_their_mean_size": 11.6}, "LAK against r²SCAN": {"on_each_member's_sign": {"agree": 4, "disagree": 0}, "on_each_pair's_order": {"agree": 6, "disagree": 0}, "mean_difference": 0.00675, "mean_absolute_difference_as_percent_of_the_mean_size": 4.5, "mean_absolute_difference_in_changes_between_members_as_percent_of_their_mean_size": 8.7}}}]}